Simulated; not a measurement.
{"formula": "C12H13NO3", "space_group": "P2_1", "property": "refractive index and optical absorption", "method": {"name": "r²SCAN+rVV10 by independent particles, moved to HSE06's gap, without excitons, local fields, phonons or spin–orbit coupling", "program": "dft", "known_error": "In our tests on three crystals of molecules or rare-gas atoms the refractive index was 6 to 9% too high, partly because their relaxed cells are denser than the measured ones."}, "notes": ["Local fields, which are strong in a molecule or a molecular ion, would lower the index most along its bonds, and can halve the birefringence, though they hardly changed a carbonate's.", "The onsets rest on HSE06's gap, which is too narrow in such crystals, and leave out excitons, which lower a real edge and so take back much of that error, or reverse it. In our two tests, that gap lay 0.3 and 0.4 eV above the measured edge of absorption.", "Coordinates of k are in the reciprocal axes of the conventional cell.", "The remaining notes are on the crystal's structure and ground state.", "In a crystal of molecules, the gap in r²SCAN+rVV10 was typically 35 to 45% narrower than by G₀W₀ in our tests."], "structure": {"cell": {"a": 7.295, "b": 6.388, "c": 11.036, "beta": 93.79}, "sites": [["C", "2a", 0.0613, 0, 0.4741], ["C", "2a", 0.0836, 0.5179, 0.6332], ["C", "2a", 0.1145, 0.0362, 0.0303], ["C", "2a", 0.1588, 0.1446, 0.2511], ["C", "2a", 0.1624, 0.0543, 0.9108], ["C", "2a", 0.1976, 0.1651, 0.1199], ["C", "2a", 0.2718, 0.7671, 0.2658], ["C", "2a", 0.2838, 0.9869, 0.319], ["C", "2a", 0.2906, 0.2029, 0.88], ["C", "2a", 0.3283, 0.3115, 0.0888], ["C", "2a", 0.3781, 0.9622, 0.544], ["C", "2a", 0.3738, 0.3318, 0.9691], ["H", "2a", 0.0122, 0.923, 0.0538], ["H", "2a", 0.0994, 0.9529, 0.8412], ["H", "2a", 0.1304, 0.7108, 0.259], ["H", "2a", 0.173, 0.2962, 0.2971], ["H", "2a", 0.3251, 0.7639, 0.176], ["H", "2a", 0.3228, 0.2215, 0.7862], ["H", "2a", 0.3747, 0.0974, 0.6042], ["H", "2a", 0.3512, 0.6598, 0.3252], ["H", "2a", 0.3526, 0.8216, 0.5965], ["H", "2a", 0.3945, 0.411, 0.1583], ["H", "2a", 0.4245, 0.0456, 0.3176], ["H", "2a", 0.4725, 0.4498, 0.9461], ["H", "2a", 0.5113, 0.952, 0.5054], ["O", "2a", -0.0112, 0.4929, 0.4218], ["O", "2a", 0.0318, 0.5798, 0.7411], ["O", "2a", 0.2423, 0.475, 0.62], ["N", "2a", 0.2365, 0.9886, 0.446]], "relaxed_in": "r²SCAN+rVV10", "starting_structure": "a measured one from the Crystallography Open Database"}, "values": {"refractive_index_at_long_wavelengths": 1.7, "electronic_permittivity": 2.88, "refractive_index_at_589_nm": 1.73, "refractive_index_at_589_nm_by_polarisation": {"along b": 1.63, "at 36° from a": 1.71, "at 32° from c": 1.85}, "birefringence_at_long_wavelengths": 0.201, "birefringence_at_589_nm": 0.222, "abbe_number": 30, "onset_of_direct_absorption_at_1_per_μm_eV": 4.29, "onset_above_band_gap_eV": 0.02, "onset_of_direct_absorption_at_10_per_μm_eV": 5.65, "direct_absorption_at_589_nm_per_μm": 0, "efficiency_of_an_ideal_solar_cell_0.5_μm_thick_by_direct_absorption_percent": 0.0}, "ground_state": {"method": "r²SCAN+rVV10", "program": "dft", "energy_above_hull_meV_per_atom": 186, "magnetic_order": "none"}, "notes_on_the_results": {"notes": ["Every transition is moved up by 0.86 eV, which makes the least direct gap 4.29 eV, as in HSE06. That is also its band gap, to within 0.02 eV.", "The transition across r²SCAN+rVV10's least direct gap, at the zone-boundary point k = (0.5, 0, −0.5), is weak: its Kane energy 2|p|²/m is 0.32 eV, as a mean over polarisations. The first transition at that point whose mean Kane energy is 1 eV or more lies 1.72 eV higher.", "Some polarisation reaches 1 per μm at 4.29 eV, and at 4.63 eV all of them do, a spread of 0.35 eV. The first polarisation lies at 31° from a and the last at 29° from c, 84° apart.", "Up to 11 eV, the mean ε₂, smoothed by 0.1 eV, has peaks of 0.51 at 4.4 eV, 6.3 at 6.2 eV and 1.3 at 8.1 eV.", "The mean indices, the absorption, its onsets and the efficiency are from n and k averaged over the three principal polarisations, whose permittivities are the eigenvalues of the complex tensor. The electronic permittivity is the mean of those eigenvalues in the static limit, and so needn't be the mean index squared.", "The remaining notes are on the crystal's structure and ground state.", "Its volume ends 7% smaller than in the measured structure from which it began. The calculation leaves out thermal and zero-point expansion."]}, "run_times": {"this_property": ["HSE06 single point with band energies (58 atoms, 12 k-points, bands at 6 k-points): 23 s on 16 vCPUs (AMD EPYC).", "r²SCAN+rVV10 single point with independent-particle optics (58 atoms, 36 k-points, 18-point k-mesh for the optics, 215 bands, k·p interpolation between the k-points): 33 s on 16 vCPUs (AMD EPYC).", "r²SCAN+rVV10 single point with independent-particle optics (58 atoms, 36 k-points, 1 k-point for the optics, 79 empty bands): 36 s on 16 vCPUs (AMD EPYC).", "Together these used 25 vCPU-minutes."]}}